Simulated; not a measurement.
{"formula": "Cs3K3MnCl8", "space_group": "R-3m", "property": "band gap", "method": {"name": "HSE06, without phonons or spin–orbit coupling", "program": "dft"}, "notes": ["The least direct gap is taken within one spin.", "Excitations within a partly filled d shell can absorb light far below this gap.", "Coordinates of k are in the reciprocal axes of the conventional cell.", "The remaining notes are on the crystal's structure and ground state.", "r²SCAN+U+rVV10 can choose the wrong magnetic order, or give one to a crystal that really has none."], "caution": "The crystal's structure or ground state is in some doubt; see the notes after the results.", "structure": {"cell": {"a": 8.85, "c": 23.604}, "sites": [["Cs", "9d", 0.5, 0, 0.5], ["K", "9e", 0.5, 0, 0], ["Mn", "3a", 0, 0, 0], ["Cl", "6c", 0, 0, 0.2606], ["Cl", "18h", 0.1397, 0.8603, 0.0622]], "relaxed_in": "r²SCAN+U+rVV10 (U = 1.7 eV on Mn)", "starting_structure": "a calculated one from the Alexandria database"}, "values": {"band_gap_eV": 4.85, "gap_type": "indirect, but nearly direct", "valence_top_at": "zone-boundary point k = (0, 0, 1.5)", "conduction_bottom_at": "Γ", "least_direct_gap_eV": 4.88, "least_direct_gap_at": "Γ", "sizes_of_the_largest_moments_within_atomic_spheres_μB": {"Mn": 4.55}}, "ground_state": {"method": "r²SCAN+U+rVV10", "program": "dft", "energy_above_hull_meV_per_atom": 59, "band_gap_eV": 4.05, "magnetic_order": "ferromagnetic", "kind_of_order_is_decided_in_this_method": false}, "notes_on_the_results": {"notes": ["Both edges belong to the majority spin.", "The remaining notes are on the crystal's structure and ground state.", "The magnetic order is undecided, since the lowest states are too close to rank with confidence. The spins lie 8.9 Å or more apart and hardly couple, so they would be paramagnetic at all but the lowest temperatures.", "The gap depends on the order: in r²SCAN+U+rVV10 and on the same k-points, another state, with opposed spins and no net moment, has a gap that is 0.10 eV wider."], "on_the_method": {"known_error": "We have no test on such salts of divalent manganese, and in our tests on ten ionic halides without moments, to which it gave 4 to 6 eV, HSE06 was 1.1 to 2.6 eV narrower than the measured band gap."}}, "run_times": {"this_property": ["HSE06 single point with band energies (15 atoms, 16 k-points, bands at 2 k-points, spin-polarised): 28 s on 16 vCPUs (Intel Xeon)."]}}